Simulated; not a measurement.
{"material": "amorphous Ge₁₄P₉Te₅₀S₂₇", "family": "selector and phase-change alloys", "design": {"base": "Te", "second": "Ge", "second_percent": 14, "third": "S", "third_percent": 27, "fourth": "P", "fourth_percent": 9}, "nominal_atomic_percent": {"Ge": 14.0, "P": 9.0, "S": 27.0, "Te": 50.0}, "method": "One cell of this glass, which learned potentials quenched from the melt and DFT then relaxed. One cell's values scatter about the glass's. The melts were cooled under a load, which was chosen to bring six trial glasses near their measured densities. So fast a quench leaves more disorder than a real glass has, and the composition may really crystallise or unmix. VASP then calculated the cells in r²SCAN+rVV10 at one k-point, without spin. A cell counts as relaxed if no force is over 0.15 eV/Å. A learned potential proposes how the ions follow a strain or a field, and directions in which it slides are pinned. That can leave one cell's modulus a fifth too high. The moduli are Voigt's averages, an upper bound. Neighbours are counted within 0.4 Å of the sum of their covalent radii but not across four-membered rings, and their means are over the atoms. The mean bond length averages each kind of bond's median. The formation energy is from the elements' crystals and molecules, whose runs had their own cutoff and k-meshes, with no correction. The electrons' responses are plain r²SCAN's. The spectrum is of independent electrons on a finer mesh, with the empty bands raised by HSE06's shift. Tauc's line is fitted where α is 100,000 to 400,000 per cm. The index is at 1550 nm, from that spectrum alone. The index leaves out the defects' absorption, below the Tauc gap or under 0.25 eV in r²SCAN. A nearly gapless cell's index can be a fifth from the others'.", "check_against_measurements": {"summary": "Against measurements on chalcogenide films and glasses, this method's mean error, and its root-mean-square error in a change, were: density 3% low and 4% (32 cases, and 1 with no value); Young's modulus 14% low and 20% (32 cases); index 7% high and 11% (18 cases); dielectric constant κ 4% high and 24% (8 cases, and 2 with no value); Tauc gap 22% low and 29% (27 cases). Over amorphous materials of all sorts, they were 1% high and 2% for 50 bond lengths, and 1% high and 13% for 53 coordination numbers. Between like materials the Tauc gap did no better than predicting no change. There were too few cases to judge dielectric constant κ. No formation energy or thermal conductivity was compared.", "properties": {"density": {"bar": "met", "least_change_taken_as_resolved": "10%"}, "Young's modulus": {"bar": "missed, with an error in a change of 20%, against a bar of 13% and 44% for predicting no change", "least_change_taken_as_resolved": "22%"}, "refractive index": {"bar": "missed, with an error in a change of 11%, against a bar of 3.5% and 22% for predicting no change", "least_change_taken_as_resolved": "13%"}, "mean bond length": {"bar": "missed, with an error in a change of 2.7% among films, against a bar of 2% and 22% for predicting no change", "least_change_taken_as_resolved": "4%"}, "mean coordination number": {"bar": "missed, with an error in a change of 13% (15% among films), against a bar of 10% and 69% for predicting no change", "least_change_taken_as_resolved": "17%"}}, "failed": {"Tauc gap, between like materials": "an error in a change of 29%, against a bar of 9% and 24% for predicting no change"}}, "atoms_in_the_cell": {"Ge": 14, "P": 10, "S": 27, "Te": 51}, "density_g_per_cm3": 4.349, "youngs_modulus_gpa": 17.069, "mean_coordination": 2.412, "mean_bond_length_angstrom": 2.488, "formation_energy_ev_per_atom": -0.004, "refractive_index": 3.341, "tauc_gap_ev": 0.91, "bulk_modulus_gpa": 12.434, "shear_modulus_gpa": 6.714, "hse06_gap_between_levels_at_gamma_ev": 0.31, "failures": ["It gave no response to a field. Its gap in r²SCAN is under 0.25 eV, which is too narrow for a finite field."], "structure_from_the_learned_potential": {"cubic_cell_side_angstrom": 14.746, "positions_angstrom": {"Ge": [[10.003, 4.029, 5.326], [14.378, 10.402, 12.26], [10.667, 11.153, 2.503], [7.782, 1.318, 5.56], [12.088, 5.801, 7.407], [4.211, 6.151, 3.189], [14.694, 7.612, 14.229], [3.07, 9.574, 13.927], [13.746, 4.011, 12.114], [0.924, 12.893, 5.845], [8.432, 9.834, 4.983], [13.683, 8.148, 6.619], [4.798, 2.957, 4.474], [2.921, 12.424, 7.951]], "P": [[4.443, 8.462, 3.814], [5.409, 14.094, 6.337], [4.458, 10.74, 10.305], [0.316, 6.883, 11.995], [4.912, 0.838, 9.668], [12.083, 1.267, 10.12], [8.132, 11.047, 0.345], [5.228, 1.365, 7.487], [4.299, 4.597, 14.734], [6.383, 8.92, 2.734]], "S": [[4.279, 14.044, 4.776], [10.568, 10.421, 4.624], [2.981, 9.608, 3.273], [4.135, 5.592, 12.88], [5.211, 6.175, 1.126], [5.18, 12.722, 7.888], [7.062, 2.3, 7.462], [13.088, 6.125, 11.741], [4.805, 10.215, 0.392], [2.45, 11.259, 6.114], [5.47, 5.069, 4.704], [0.35, 8.676, 10.925], [11.475, 7.722, 6.449], [12.172, 4.177, 5.852], [10.342, 1.556, 9.021], [14.207, 6.321, 7.857], [7.479, 13.879, 6.048], [1.552, 14.135, 7.629], [6.858, 10.79, 3.66], [3.778, 2.413, 6.502], [1.943, 8.014, 0.394], [9.577, 9.711, 1.165], [6.657, 1.905, 3.764], [2.943, 1.348, 9.928], [0.335, 3.362, 10.423], [2.561, 11.671, 10.018], [9.917, 1.738, 5.394]], "Te": [[7.141, 7.394, 10.092], [1.849, 5.127, 3.274], [2.838, 5.941, 8.919], [12.478, 7.701, 2.905], [5.066, 8.326, 6.28], [6.13, 2.869, 10.712], [11.14, 2.803, 1.788], [6.864, 9.321, 13.753], [14.481, 1.675, 0.656], [13.262, 11.954, 6.052], [9.557, 14.587, 0.513], [4.018, 8.661, 11.663], [5.508, 5.631, 8.55], [14.107, 10.274, 8.107], [13.518, 2.804, 8.699], [12.797, 9.37, 14.016], [2.546, 8.328, 7.374], [8.673, 5.503, 7.073], [13.546, 5.931, 1.082], [10.45, 10.577, 8.343], [1.047, 14.105, 3.584], [13.046, 12.062, 10.798], [10.395, 5.224, 9.24], [3.44, 3.57, 11.448], [9.014, 14.222, 10.071], [13.106, 11.555, 1.805], [6.628, 3.428, 0.01], [6.418, 1.043, 13.293], [9.862, 6.126, 12.989], [5.632, 12.401, 11.821], [0.351, 0.445, 12.473], [7.841, 7.428, 4.234], [10.74, 13.296, 8.066], [7.193, 5.623, 12.36], [13.609, 2.889, 3.079], [9.615, 13.472, 3.016], [9.382, 12.456, 13.357], [7.997, 11.475, 10.662], [13.006, 13.52, 13.134], [2.968, 2.619, 2.7], [7.859, 10.262, 7.473], [9.367, 8.722, 12.119], [1.542, 11.626, 13.567], [3.456, 13.958, 0.878], [0.743, 3.922, 14.084], [6.278, 14.128, 0.846], [3.175, 0.308, 13.118], [0.086, 8.292, 4.274], [13.037, 13.993, 3.253], [11.609, 2.631, 12.248], [9.694, 4.858, 2.859]]}}, "structure_relaxed_by_dft": {"cubic_cell_side_angstrom": 14.92, "positions_angstrom": {"Ge": [[10.146, 3.951, 5.235], [14.415, 10.483, 12.5], [10.653, 11.34, 2.518], [7.926, 1.318, 5.762], [12.242, 5.862, 7.245], [4.286, 6.216, 3.316], [14.892, 7.698, 14.387], [3.025, 9.71, 14.061], [14.052, 4.089, 12.105], [0.855, 13.013, 5.904], [8.481, 9.925, 5.021], [13.868, 8.228, 6.509], [4.902, 3.041, 4.74], [2.884, 12.638, 8.036]], "P": [[4.517, 8.557, 3.858], [5.473, 14.363, 6.55], [4.37, 10.851, 10.445], [0.349, 7.052, 12.128], [5.21, 0.838, 9.899], [12.257, 1.277, 10.303], [8.069, 11.228, 0.329], [5.449, 1.449, 7.747], [4.406, 4.503, 0.134], [6.415, 9.082, 2.732]], "S": [[4.318, 14.427, 5.017], [10.589, 10.594, 4.671], [3.021, 9.665, 3.34], [4.234, 5.502, 13.169], [5.232, 6.149, 1.225], [5.148, 12.995, 8.083], [7.299, 2.339, 7.672], [13.366, 6.193, 11.73], [4.759, 10.406, 0.306], [2.486, 11.467, 6.182], [5.599, 5.162, 4.833], [0.161, 8.854, 11.063], [11.657, 7.79, 6.272], [12.324, 4.152, 5.751], [10.493, 1.586, 9.253], [14.374, 6.347, 7.691], [7.53, 14.061, 6.285], [1.442, 14.283, 7.707], [6.914, 10.909, 3.7], [4.012, 2.594, 6.866], [1.974, 8.119, 0.373], [9.582, 9.941, 1.114], [6.764, 1.974, 4.007], [3.199, 1.099, 10.099], [0.398, 3.352, 10.378], [2.498, 11.793, 10.084], [10.076, 1.668, 5.551]], "Te": [[7.073, 7.459, 10.274], [1.923, 5.207, 3.498], [3.026, 6.038, 8.97], [12.592, 7.513, 2.859], [5.146, 8.555, 6.325], [6.291, 2.95, 10.918], [11.334, 2.394, 1.94], [6.879, 9.476, 13.902], [0.112, 1.911, 0.637], [13.372, 12.025, 6.116], [9.268, 14.845, 0.758], [3.841, 8.775, 11.763], [5.682, 5.73, 8.613], [14.267, 10.274, 8.08], [13.584, 2.838, 8.804], [12.918, 9.41, 14.325], [2.728, 8.524, 7.562], [8.807, 5.592, 6.825], [13.859, 5.891, 1.024], [10.461, 10.692, 8.547], [0.913, 14.137, 3.599], [13.148, 12.215, 11.053], [10.453, 5.375, 9.036], [3.64, 3.532, 11.797], [9.194, 14.452, 10.198], [13.095, 11.755, 1.765], [6.711, 3.39, 0.218], [6.506, 1.088, 13.598], [10.036, 6.281, 12.882], [5.495, 12.526, 11.976], [0.504, 0.51, 12.269], [8.011, 7.572, 4.026], [10.849, 13.372, 8.182], [7.328, 5.869, 12.612], [13.942, 2.971, 2.904], [9.647, 13.635, 3.168], [9.222, 12.536, 13.351], [8.002, 11.694, 10.896], [13.402, 13.861, 13.235], [3.063, 2.693, 2.983], [7.922, 10.276, 7.558], [9.593, 8.982, 12.462], [1.433, 11.732, 13.757], [3.364, 14.338, 0.807], [0.949, 4.114, 14.017], [6.24, 14.218, 0.861], [3.233, 0.021, 13.05], [14.918, 8.418, 4.115], [13.048, 14.074, 3.427], [11.944, 2.705, 12.458], [9.841, 4.542, 2.692]]}}, "run_times": ["melt and quench on a learned NEP in LAMMPS, and an anneal on PET-MAD-S 1.6, 6 runs (98 to 102 atoms): 640 to 692 s each on 4 vCPUs (Intel Xeon).", "r²SCAN+rVV10 relaxation in VASP, 6 runs (98 to 102 atoms): 961 to 2,237 s each on 16 vCPUs (AMD EPYC, Intel Xeon).", "r²SCAN response to a field in VASP, 3 runs (98 to 102 atoms): 2,964 to 3,318 s each on 16 vCPUs (AMD EPYC).", "r²SCAN+rVV10 force constants in VASP, 3 runs (98 to 102 atoms): 837 to 1,898 s each on 16 vCPUs (AMD EPYC).", "r²SCAN+rVV10 elastic constants in VASP, 6 runs (98 to 102 atoms): 1,102 to 1,830 s each on 16 vCPUs (AMD EPYC, Intel Xeon).", "HSE06 levels in VASP, 4 runs (98 to 102 atoms): 146 to 364 s each on 16 vCPUs (AMD EPYC, Intel Xeon).", "r²SCAN optical spectrum in VASP, 4 runs (98 to 102 atoms): 619 to 837 s each on 16 vCPUs (AMD EPYC, Intel Xeon).", "r²SCAN response to a field in VASP, with no result: 105 s on 16 vCPUs (AMD EPYC)."]}